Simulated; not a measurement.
{"formula": "Pd2InF8", "space_group": "C2/m", "property": "Bader charges", "method": {"name": "r²SCAN+rVV10, with Bader's analysis of the density", "program": "our DFT code", "known_error": "In our tests on over 100 crystals, our DFT code's and VASP's mean charges of an element differed by 0.01 e in the median, and by about 0.3 e at most, in perchlorates, where our DFT code's match a calculation with all the electrons."}, "notes": ["Sites are numbered by element in the order of the structure's list, and are given only where an element's atoms differ by 0.05 e or more.", "A Bader charge is not an oxidation state: in a salt it's usually smaller, and in an alloy it also counts how the atoms share the space.", "Our own script averages the atoms' charges, and gives any maximum of the density on a bond between two like atoms of a non-metal or metalloid to those atoms.", "Electrons between the atoms, as in an electride, count as an atom's unless the density has a maximum there.", "The remaining notes are on the crystal's structure and ground state.", "Without a U, r²SCAN+rVV10 can turn an insulating oxide or halide with moments into a metal.", "r²SCAN+rVV10 can give a metal moments that are too large, or that the real one lacks, and can choose the wrong order."], "structure": {"cell": {"a": 8.987, "b": 6.811, "c": 4.84, "beta": 99.92}, "sites": [["Pd", "4i", 0.3722, 0, 0.7388], ["In", "2a", 0, 0, 0], ["F", "4i", 0.1511, 0, 0.726], ["F", "4i", 0.4103, 0, 0.2507], ["F", "8j", 0.129, 0.2101, 0.2479]], "relaxed_in": "r²SCAN+rVV10", "starting_structure": "a calculated one from the Alexandria database"}, "values": {"mean_charges_e": {"Pd": 1.43, "In": 2.24, "F": -0.64}, "charges_of_unlike_sites_e": {"F1": -0.66, "F2": -0.59, "F3": -0.65}, "mean_basin_volumes_Å3": {"Pd": 13.7, "In": 11.1, "F": 13.4}}, "ground_state": {"method": "r²SCAN+rVV10", "program": "our DFT code", "energy_above_hull_meV_per_atom": 85, "magnetic_order": "antiferromagnetic"}, "run_times": {"this_property": ["Our DFT code, r²SCAN+rVV10 single point with Bader charges (22 atoms, 320 k-points, spin-polarised): 1.7 min on 16 vCPUs (AMD EPYC)."]}}